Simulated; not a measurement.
{"formula": "Zr3Zn3C", "space_group": "Fd-3m", "property": "barrier to an atom's migration", "of": {"atom": "Zn", "mechanism": "interstitial", "path": "the easiest"}, "method": {"name": "r²SCAN in a supercell, on paths from nudged elastic bands in the learned potential PET-OMat", "program": "The DFT code, with UPET 0.3.1 and ASE 3.30 for the paths", "known_error": ""}, "notes": ["The barrier is the least energy, above the lowest form of one isolated interstitial, at which the hops that were found join into an endless path. The energy to make the interstitial, its binding to other defects, and zero-point motion are left out.", "The potential's own figures and the hops' lengths come from structures that the learned potential PET-OMat relaxed and DFT didn't. The potential was trained on PBE.", "Within one search, any second potential only recalculates the energies, with no atom moved, and its figures aren't given here.", "An element's sites are numbered in the order in which the structure lists them.", "The search follows a limited number of forms and hops, and can miss a lower path.", "Fixed settings of the search for hops, unless a run says otherwise: BFGS relaxes the defect's forms to 0.015 eV/Å or for 150 steps, whichever comes first. Each hop is first relaxed halfway along, in up to 5 of the roomiest ways past the atoms in between. Only hops that may bear on a barrier, and a few more, get a band, by one of those ways. Another way gets one only if its middle lies below that band's top, so a lower way can be missed. A band starts with 5 to 9 images between its ends, and has springs of 1 eV/Å² and the improved tangent. FIRE moves it to 0.3 eV/Å or for 25 steps, and then, with its top image climbing and looser limits for the others, to 0.04 eV/Å or for 80 steps. A band that passes a resting place is split there. A top image that hasn't settled is then moved on its own, by BFGS. A hop is given up if its ends relax to other places, if over 0.12 eV/Å is left on its top image, or if an atom jumps over 2.2 Å between images. In a larger cell BFGS relaxes each form and saddle to 0.01 eV/Å or for 110 steps, with a saddle kept from moving along its unstable mode, or along its band if none is found. It counts as lost there if its fastest atom's distance to one of its 4 nearest neighbours changes by over 0.3 Å. Any band still running 120 minutes into the search is stopped, and so is any relaxation at 180 minutes.", "Fixed settings of the denser bands in PET-OMat: up to 12 hops that still have no saddle, and may decide the easiest path or the barrier that was asked for, get such bands from two starts, and keep the lower. Those have 7 to 35 images between their ends, whatever number the run has set, and springs of 5 eV/Å². FIRE moves them whole for up to 250 steps, and only then do their top images climb, by BFGS. They are given up 220 minutes into the search, and in this potential the search's other two limits on time are 180 minutes longer than usual.", "Fixed settings of DFT's correction of a hop: it takes up to 10 quasi-Newton steps, which start from the potential's force constants and move no atom over 0.2 Å. They end once the next is predicted to change the energy by under 0.02 eV, or 0.06 after the last that is allowed, and that change is added. A saddle whose first forces reach 0.15 eV/Å (rms) is also tested by a step off it, if any step is left."], "caution": "Some of these results are doubtful; see the notes after them.", "structure": {"origin_choice": 2, "cell": {"a": 12.182}, "sites": [["Zr", "48f", 0.4342, 0.125, 0.125], ["Zn", "16c", 0, 0, 0], ["Zn", "32e", 0.2047, 0.2047, 0.2047], ["C", "16d", 0.5, 0.5, 0.5]], "relaxed_in": "r²SCAN", "starting_structure": "a calculated one from the Materials Project"}, "values": {"barrier_eV": 0.57, "path_crosses_the_crystal": "along ⟨110⟩, or along a like direction in a separate row", "hops_calculated_in_DFT": [{"between": "form B and form B", "length_Å": 0.91, "direction": "along ⟨110⟩", "saddle_above_the_lowest_form_eV": 0.53}, {"between": "form B and form C", "length_Å": 1.09, "saddle_above_the_lowest_form_eV": 0.57}, {"between": "form B and form B", "atoms_move_by_Å": [1.81, 1.81], "saddle_above_the_lowest_form_eV": 0.75}, {"between": "form B and form B", "atoms_move_by_Å": [1.78, 1.78], "saddle_above_the_lowest_form_eV": 0.78}], "energy_above_the_lowest_form_eV": {"form A": 0.0, "form B": 0.51, "form C": 0.57}, "by_the_learned_potential_alone": {"barrier_without_size_correction_eV": 0.22, "energies_along_the_limiting_hop_without_size_correction_eV": [0.15, 0.15, 0.16, 0.18, 0.21, 0.21, 0.22]}}, "ground_state": {"method": "r²SCAN", "program": "dft", "energy_above_hull_meV_per_atom": 0, "magnetic_order": "none"}, "notes_on_the_results": {"notes": ["The supercell has 112 atoms and repeats every 12.2 Å, with the crystal's lattice held. The interstitial is neutral, since the crystal is a metal. PET-MAD was tried first, but didn't reach the saddle of a hop that might decide the barrier.", "As the potential relaxes it in this supercell, without DFT, the interstitial can rest in several forms. Form A is at (0.12, 0.12, 0.62), with 6 Zr at 2.54 Å and 4 C at 2.61 to 2.64 Å. Form B, which is 0.15 eV higher, is at (0.10, 0.15, 0.29), with 4 Zn at 2.28 to 2.63 Å and 1 Zr at 2.44 Å. Form C, which is 0.22 eV higher, is a pair of Zn atoms 2.20 Å apart, in place of one on a site of Zn1.", "The search found no way from form A onto the endless path that is as low as the path itself, whose forms lie about 0.5 eV or more above that one. That difference is part of the barrier, which therefore suits interstitials that have had time to settle among their forms. One that is already on the path moves more easily.", "The barrier isn't corrected for the strain between the defect and its periodic copies, which is often worth 0.1 eV. The potential's correction, from a cell of 224 atoms (17.2 Å), wasn't applied, since the potential misses r²SCAN's energy for a form or saddle here by over 0.2 eV. The potential's own barrier is about the same in both cells, at 0.22 and 0.20 eV.", "In the potential the limiting hop only rises, with no saddle, so its top is the interstitial at its upper end.", "On the potential's interstitial and saddle, r²SCAN found forces of 0.09 eV/Å (rms). Relaxing them in r²SCAN moved atoms by up to 0.03 Å. That took 1 step for the interstitial and 1 step for the saddle.", "Of 13 candidate hops, the potential has a finished band for 6. The search dropped 4 of the 13 beforehand, for lying over about 5 eV halfway or for sliding to another resting place. With no correction for the cell's size, it has the limiting hop's top at 0.22 eV. The lowest hop that this calculation left to the potential is one from form C to form C, in which the interstitial only turns in place, 2 atoms moving by 1.44 and 1.44 Å, with its top at 0.34 eV. Those with no finished band include one from form B to form B, in which 2 atoms move, by 1.81 and 1.81 Å, whose roughly relaxed middle lies at 0.36 eV.", "No barrier is given for all three directions, since the search in the learned potential failed to reach the saddle of a hop that may decide the barrier, and a second search, in PET-OMat, gave no sound path either."]}, "run_times": {"this_property": ["The learned potential PET-MAD, relaxations and nudged elastic bands for an interstitial's hops, then single points of the smaller cell in PET-OMat (113 atoms, at least 4 paths, minima and saddles relaxed again with 225 atoms): 9.5 min on 16 vCPUs (AMD EPYC).", "The learned potential PET-OMat, relaxations and nudged elastic bands for an interstitial's hops, then single points of the smaller cell in PET-MAD (113 atoms, at least 6 paths, minima and saddles relaxed again with 225 atoms): 6.2 min on 16 vCPUs (AMD EPYC).", "The learned potential PET-OMat, finite-difference Hessian to precondition DFT's steps, 7 runs (113 atoms): 81 s to 2.0 min each on 4 vCPUs (AMD EPYC), summing to 12 min.", "r²SCAN single point, 18 runs (113 atoms, 32 k-points): 50 s to 4.7 min each on 16 vCPUs (AMD EPYC), summing to 53 min.", "Together these used 19 vCPU-hours."]}}